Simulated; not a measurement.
{"material": "amorphous SiO₂/largely crystalline HfO₂ with an oxide layer of 75% Gd and 25% B", "family": "dipole layers between amorphous silica and largely crystalline hafnia", "design": {"dopant": "B", "codopant": "Gd", "share": 75}, "added_cations_1e14_per_cm2": {"B": 1.81, "Gd": 5.44}, "method": "Learned potentials made this structure. NEP89 quenched the two films, and PET-MAD relaxed them, and then, with every mass set to 25 u, melted the middle of the stack at 5000 K, held it at 3200 K for 4.5 ps, cooled it to 1400 K in 9 ps and then to 100 K, and relaxed it. r²SCAN in VASP at 420 eV (PAW, Γ point, dipole correction) then relaxed it for up to 12 steps, towards 0.12 eV/Å. Atoms tagged 0 stayed where the potentials put them, and those tagged 2 moved as one body. A threshold shift is the vacuum step of a blank, which is the same stack with a layer of HfO₂, less this stack's. The learned potential is poor for open 4f shells, so it melted Y in place of Gd, and only the DFT relaxation tells the two apart. There Gd is trivalent, with its 4f electrons held in the core, so their levels are left out of the gap. Our DFT code has no PAW file of Eu, Gd or Yb with 4f in the core, so VASP calculated these cells. The undoped ones are our DFT code's.", "check_against_measurements": "This method missed its check: for six elements, differences between mean shifts were 0.32 V off, where 0.25 was allowed and predicting no change gives 0.44. That supports a large change's direction, and not its size. The other quantities are unchecked. No measured shift was compared for B. Measured with Gd alone, in other stacks: about −0.35 V from a cap of unknown dose, though +0.11 V without the gate's silicon overlayer (Caraveo-Frescas et al., Applied Physics Letters, 2012).", "limits": "There is no silicon channel, gate metal or fixed charge, and the layer was put at the interface by hand. The potentials have no explicit long-range electrostatics. PET-MAD's energies favour large dipoles more than r²SCAN's do, so it probably exaggerates differences between layers. The slab's free faces can set its gap. The melt's height is fixed by an assumed volume for each oxide, which the added thickness mostly repeats.", "note": "This is one small glass. Its step scatters from glass to glass by 0.6 to 1.2 V, depending on the layer, so only the mean of many is a prediction. A state's shares are of its weight inside VASP's PAW spheres, and another division would give other shares.", "zero_of_the_shifts": "The blank only adds HfO₂ to HfO₂, which should shift nothing, yet its vacuum step lies 0.26 ± 0.05 V from that of the stack with no layer, for an unknown cause. So the zero of these shifts is unsure by about that much, and those from the blank were mostly more negative than the measured ones.", "threshold_shift_of_all_cells_V": {"mean": -0.361, "standard_error": 0.087, "cells": 128, "mean_from_the_stack_with_no_layer": -0.096}, "r2SCAN": {"vacuum_step_hafnia_less_silica_eV": 1.008, "slab_gap_eV": 2.519, "highest_filled_state_shares": {"O": 0.92, "Si": 0.0, "Hf": 0.08, "B": 0.0, "Gd": 0.0}, "lowest_empty_state_shares": {"O": 0.37, "Si": 0.23, "Hf": 0.0, "B": 0.0, "Gd": 0.39}, "threshold_shift_V": -2.652, "largest_force_left_eV_per_angstrom": 0.187, "dopants": {"B": {"effective_coordination_number": 2.92, "oxygen_bond_angstrom": 1.372, "share_of_its_oxygens_on_Si": 0.33, "share_of_its_oxygens_on_Hf": 0.0}, "Gd": {"effective_coordination_number": 5.02, "oxygen_bond_angstrom": 2.243, "share_of_its_oxygens_on_Si": 0.23, "share_of_its_oxygens_on_Hf": 0.65}}, "Si_O_Si_bridges": 43, "oxygens_on_one_Si": 9, "O_O_bonds": 0}, "structure_from_the_learned_potentials": {"cell_angstrom": [10.5, 10.5, 29.0], "elements": "O Si Si O O Si Si O O Si O O Si O O O O O Si O O O O O O O O O Si O O Si O O O Si Si O O O Si O O O Si O O Si O O Si Si Si O Si O O O O Si O O Si Si Si O Si Si O O O O O O Hf O Hf Hf O O O O Hf Hf O Hf O O O O O O Hf Hf O O Hf Hf O O Hf O O Hf Hf O O O O Hf Hf O O Hf O O Hf O O O O O Hf O O Hf O Hf O Hf O O O O Hf O O O Hf O O O O Hf O O O B O Gd Gd B O Gd Gd O O O O O O Gd Gd O", "tags": "01110100000101101000111101010101000000001111011110100011100101011101100111221122212122111222121122112212222111121121112212121211122222121122112111111111111111111111", "positions_angstrom": [[0.079, 10.281, 7.578], [8.876, 6.98, 14.821], [7.741, 5.818, 10.49], [2.987, 9.587, 13.898], [1.404, 2.57, 7.374], [7.174, 3.493, 8.951], [5.028, 10.358, 6.942], [2.867, 2.865, 5.264], [10.083, 4.404, 7.598], [9.795, 4.608, 5.986], [2.537, 8.238, 8.347], [9.947, 2.438, 11.919], [1.362, 2.436, 5.753], [10.012, 0.929, 9.819], [3.838, 10.304, 10.753], [9.0, 10.304, 5.419], [7.605, 7.39, 10.529], [5.268, 10.115, 8.522], [1.043, 3.939, 8.174], [8.203, 4.44, 5.635], [8.549, 9.251, 9.115], [4.919, 4.361, 15.413], [0.054, 7.355, 12.123], [0.63, 8.915, 10.096], [4.459, 1.349, 6.639], [1.723, 2.29, 12.737], [0.972, 0.906, 5.362], [4.918, 7.911, 10.131], [0.024, 10.211, 5.941], [3.639, 6.363, 11.915], [4.045, 9.175, 6.41], [5.599, 3.764, 11.476], [6.815, 3.069, 7.418], [0.403, 8.743, 5.42], [2.076, 5.134, 7.779], [9.358, 0.05, 8.63], [3.682, 5.298, 8.001], [0.218, 3.483, 5.226], [10.279, 6.094, 5.537], [7.656, 1.917, 5.3], [4.661, 6.443, 10.679], [9.227, 5.394, 11.029], [8.502, 2.917, 9.67], [3.984, 3.84, 11.735], [0.621, 7.326, 6.16], [4.09, 5.459, 9.542], [8.003, 7.112, 16.258], [5.021, 9.576, 10.034], [6.477, 9.806, 10.792], [2.228, 7.192, 5.949], [9.938, 2.492, 10.285], [4.264, 2.882, 6.11], [7.805, 0.562, 6.164], [8.265, 0.832, 7.709], [10.482, 8.882, 11.603], [5.947, 3.163, 9.997], [7.422, 5.124, 9.07], [6.435, 10.212, 6.16], [4.238, 3.925, 7.368], [0.276, 5.977, 11.292], [4.31, 6.599, 7.248], [1.024, 6.409, 9.91], [3.308, 7.849, 6.958], [2.938, 4.942, 12.418], [1.116, 7.774, 9.016], [0.669, 3.425, 9.699], [7.058, 3.302, 5.848], [7.809, 8.973, 10.508], [6.098, 5.516, 11.206], [5.545, 3.432, 5.231], [0.199, 7.421, 7.744], [1.348, 5.0, 12.012], [1.704, 0.147, 19.606], [6.468, 3.298, 12.691], [4.261, 3.816, 22.248], [0.38, 3.819, 23.723], [5.723, 9.099, 19.579], [3.401, 9.151, 15.703], [5.677, 5.571, 21.765], [3.147, 5.566, 21.96], [2.821, 0.315, 23.771], [0.541, 9.997, 12.583], [6.925, 2.066, 23.349], [0.884, 5.93, 16.677], [8.398, 5.567, 21.961], [6.926, 9.065, 23.349], [10.086, 1.892, 17.804], [4.448, 0.301, 20.133], [8.532, 8.532, 14.283], [8.07, 7.315, 23.772], [5.63, 3.819, 23.72], [5.674, 2.069, 21.763], [7.129, 8.956, 15.88], [1.676, 9.064, 23.35], [4.972, 5.834, 17.982], [2.2, 2.386, 18.393], [1.676, 5.565, 23.351], [4.263, 7.317, 22.25], [2.474, 0.239, 16.547], [1.708, 7.812, 19.041], [1.676, 2.066, 23.349], [0.38, 0.319, 23.722], [2.394, 5.351, 17.931], [9.513, 3.816, 22.249], [9.512, 7.318, 22.249], [0.379, 7.321, 23.725], [0.425, 2.07, 21.765], [9.899, 3.596, 19.926], [9.722, 0.408, 20.081], [0.544, 1.986, 19.633], [8.476, 7.318, 18.493], [3.148, 9.065, 21.961], [9.638, 9.022, 18.035], [9.013, 3.943, 17.957], [8.071, 0.315, 23.771], [6.946, 7.49, 19.86], [5.971, 1.962, 19.678], [9.902, 5.974, 17.915], [2.821, 7.313, 23.773], [3.147, 2.068, 21.96], [10.434, 6.791, 15.107], [8.398, 9.067, 21.96], [3.249, 0.542, 18.426], [2.822, 3.816, 23.774], [6.998, 8.995, 17.849], [9.512, 0.317, 22.247], [4.931, 3.833, 19.941], [5.952, 5.696, 19.69], [0.27, 4.098, 16.468], [4.261, 0.317, 22.248], [5.629, 0.321, 23.721], [0.427, 5.571, 21.766], [8.398, 2.068, 21.959], [5.629, 7.32, 23.724], [0.359, 9.04, 19.656], [0.426, 9.07, 21.765], [3.028, 4.838, 13.996], [8.05, 3.612, 16.276], [6.926, 5.565, 23.35], [5.676, 9.07, 21.766], [4.437, 7.318, 20.09], [9.582, 7.516, 20.163], [8.072, 3.815, 23.773], [3.343, 7.122, 18.288], [7.579, 2.536, 18.743], [2.926, 3.236, 15.728], [8.887, 9.378, 11.649], [3.66, 4.111, 14.999], [5.325, 9.016, 15.278], [2.58, 0.342, 12.37], [3.957, 3.837, 17.7], [0.41, 2.237, 12.957], [6.947, 0.179, 19.77], [9.059, 0.106, 13.792], [1.093, 2.159, 16.178], [8.129, 5.904, 13.906], [7.654, 5.31, 18.756], [4.192, 9.124, 18.01], [2.59, 7.452, 16.34], [10.386, 1.807, 14.176], [8.058, 0.218, 15.71], [8.427, 0.458, 18.162], [6.981, 4.279, 14.678], [4.844, 1.783, 18.012]]}, "structure_after_r2SCAN": {"cell_angstrom": [10.5, 10.5, 29.0], "elements": "O Si Si O O Si Si O O Si O O Si O O O O O Si O O O O O O O O O Si O O Si O O O Si Si O O O Si O O O Si O O Si O O Si Si Si O Si O O O O Si O O Si Si Si O Si Si O O O O O O Hf O Hf Hf O O O O Hf Hf O Hf O O O O O O Hf Hf O O Hf Hf O O Hf O O Hf Hf O O O O Hf Hf O O Hf O O Hf O O O O O Hf O O Hf O Hf O Hf O O O O Hf O O O Hf O O O O Hf O O O B O Gd Gd B O Gd Gd O O O O O O Gd Gd O", "tags": "01110100000101101000111101010101000000001111011110100011100101011101100111221122212122111222121122112212222111121121112212121211122222121122112111111111111111111111", "positions_angstrom": [[0.079, 10.281, 7.578], [9.108, 7.117, 14.802], [7.795, 5.84, 10.508], [3.116, 9.742, 14.028], [1.404, 2.57, 7.374], [7.196, 3.517, 8.959], [5.028, 10.358, 6.942], [2.867, 2.865, 5.264], [10.083, 4.404, 7.598], [9.795, 4.608, 5.986], [2.537, 8.238, 8.347], [9.967, 2.45, 11.917], [1.362, 2.436, 5.753], [10.015, 0.944, 9.799], [3.869, 10.254, 10.754], [9.0, 10.304, 5.419], [7.687, 7.409, 10.571], [5.268, 10.115, 8.522], [1.043, 3.939, 8.174], [8.203, 4.44, 5.635], [8.558, 9.248, 9.105], [5.07, 4.63, 15.407], [0.089, 7.407, 12.108], [0.629, 8.936, 10.067], [4.459, 1.349, 6.639], [1.81, 2.43, 12.548], [0.972, 0.906, 5.362], [4.993, 7.894, 10.083], [0.024, 10.211, 5.941], [3.68, 6.398, 11.896], [4.045, 9.175, 6.41], [5.676, 3.806, 11.516], [6.815, 3.069, 7.418], [0.403, 8.743, 5.42], [2.076, 5.134, 7.779], [9.358, 0.05, 8.63], [3.682, 5.298, 8.001], [0.218, 3.483, 5.226], [10.279, 6.094, 5.537], [7.656, 1.917, 5.3], [4.703, 6.446, 10.665], [9.282, 5.392, 11.026], [8.532, 2.927, 9.644], [4.068, 3.896, 11.764], [0.621, 7.326, 6.16], [4.121, 5.458, 9.529], [8.213, 7.212, 16.227], [5.064, 9.557, 10.035], [6.518, 9.816, 10.776], [2.228, 7.192, 5.949], [9.957, 2.5, 10.287], [4.264, 2.882, 6.11], [7.805, 0.562, 6.164], [8.265, 0.832, 7.709], [10.539, 8.938, 11.607], [5.995, 3.184, 10.028], [7.463, 5.146, 9.077], [6.435, 10.212, 6.16], [4.238, 3.925, 7.368], [0.312, 6.01, 11.318], [4.31, 6.599, 7.248], [1.043, 6.419, 9.91], [3.308, 7.849, 6.958], [2.989, 4.978, 12.447], [1.116, 7.781, 9.024], [0.688, 3.428, 9.69], [7.058, 3.302, 5.848], [7.862, 8.991, 10.533], [6.146, 5.544, 11.198], [5.545, 3.432, 5.231], [0.199, 7.421, 7.744], [1.402, 5.063, 12.036], [1.933, 0.32, 19.632], [6.578, 3.379, 12.721], [4.527, 3.988, 22.263], [0.645, 3.99, 23.737], [5.976, 9.253, 19.617], [3.636, 9.288, 15.812], [5.943, 5.743, 21.78], [3.413, 5.738, 21.975], [3.087, 0.486, 23.785], [0.664, 10.043, 12.547], [7.191, 2.237, 23.363], [1.115, 6.092, 16.7], [8.664, 5.738, 21.975], [7.192, 9.236, 23.363], [10.316, 2.079, 17.847], [4.697, 0.456, 20.156], [8.757, 8.677, 14.296], [8.336, 7.486, 23.787], [5.896, 3.991, 23.735], [5.94, 2.24, 21.778], [7.33, 9.05, 15.913], [1.942, 9.235, 23.365], [5.205, 6.014, 18.026], [2.444, 2.534, 18.436], [1.942, 5.736, 23.366], [4.528, 7.488, 22.264], [2.708, 0.373, 16.63], [1.965, 7.989, 19.118], [1.942, 2.237, 23.363], [0.646, 0.49, 23.736], [2.619, 5.537, 17.94], [9.779, 3.988, 22.263], [9.778, 7.489, 22.263], [0.645, 7.492, 23.739], [0.691, 2.241, 21.78], [10.149, 3.764, 19.928], [9.966, 0.571, 20.097], [0.78, 2.142, 19.673], [8.735, 7.48, 18.533], [3.414, 9.237, 21.975], [9.907, 9.166, 18.037], [9.254, 4.114, 18.022], [8.337, 0.486, 23.786], [7.197, 7.657, 19.879], [6.212, 2.126, 19.707], [10.13, 6.129, 17.918], [3.086, 7.484, 23.788], [3.413, 2.239, 21.974], [10.662, 6.913, 15.099], [8.663, 9.238, 21.975], [3.489, 0.702, 18.482], [3.088, 3.987, 23.789], [7.232, 9.119, 17.861], [9.777, 0.488, 22.262], [5.205, 4.0, 19.95], [6.203, 5.875, 19.722], [0.56, 4.256, 16.479], [4.527, 0.488, 22.262], [5.895, 0.492, 23.736], [0.693, 5.742, 21.781], [8.664, 2.239, 21.973], [5.895, 7.491, 23.738], [0.604, 9.217, 19.69], [0.692, 9.241, 21.779], [3.113, 4.909, 14.019], [8.309, 3.802, 16.296], [7.192, 5.736, 23.365], [5.942, 9.241, 21.78], [4.693, 7.49, 20.112], [9.831, 7.691, 20.17], [8.338, 3.986, 23.788], [3.574, 7.286, 18.349], [7.806, 2.729, 18.773], [3.216, 3.264, 15.706], [8.951, 9.453, 11.636], [3.84, 4.237, 15.01], [5.542, 9.099, 15.279], [2.71, 0.417, 12.429], [4.191, 3.997, 17.732], [0.531, 2.329, 12.902], [7.177, 0.343, 19.772], [9.142, 0.29, 13.782], [1.312, 2.26, 16.203], [8.375, 6.055, 13.843], [7.894, 5.488, 18.77], [4.43, 9.273, 18.027], [2.792, 7.617, 16.398], [10.608, 1.902, 14.149], [8.2, 0.346, 15.706], [8.65, 0.614, 18.158], [7.178, 4.475, 14.739], [5.089, 1.925, 18.048]]}, "run_times": ["melt and quench of 2 cells with the learned potential PET-MAD, 64 runs (164 atoms): 2,567 to 9,556 s each on 4 vCPUs (AMD EPYC, Intel Xeon).", "r²SCAN relaxation in VASP, 128 runs (164 atoms): 756 to 5,720 s each on 16 vCPUs (AMD EPYC, Intel Xeon).", "HSE06 single point in VASP, 4 runs (164 atoms): 1,456 to 2,248 s each on 16 vCPUs (AMD EPYC, Intel Xeon)."]}